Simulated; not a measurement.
{"material": "amorphous SiO₂/largely crystalline HfO₂ with an oxide layer of 75% Ta and 25% Sn", "family": "dipole layers between amorphous silica and largely crystalline hafnia", "design": {"dopant": "Ta", "codopant": "Sn", "share": 25}, "added_cations_1e14_per_cm2": {"Sn": 1.81, "Ta": 5.44}, "method": "Learned potentials made this structure. NEP89 quenched the two films, and PET-MAD relaxed them, and then, with every mass set to 25 u, melted the middle of the stack at 5000 K, held it at 3200 K for 4.5 ps, cooled it to 1400 K in 9 ps and then to 100 K, and relaxed it. r²SCAN at 500 eV (PAW, Γ point, dipole correction) then relaxed it for up to 12 steps, towards 0.12 eV/Å. Atoms tagged 0 stayed where the potentials put them, and those tagged 2 moved as one body. The undoped stacks' and crystalline oxides' values were calculated beforehand in the DFT code, with the same PAW files. A threshold shift is the vacuum step of a blank, which is the same stack with a layer of HfO₂, less this stack's.", "check_against_measurements": "This method missed its check: for six elements, differences between mean shifts were 0.32 V off, where 0.25 was allowed and predicting no change gives 0.44. That supports a large change's direction, and not its size. The other quantities are unchecked. No measured shift was compared for Sn.", "limits": "There is no silicon channel, gate metal or fixed charge, and the layer was put at the interface by hand. The potentials have no explicit long-range electrostatics. PET-MAD's energies favour large dipoles more than r²SCAN's do, so it probably exaggerates differences between layers. The slab's free faces can set its gap. The melt's height is fixed by an assumed volume for each oxide, which the added thickness mostly repeats.", "note": "This is one small glass. Its step scatters from glass to glass by 0.6 to 1.2 V, depending on the layer, so only the mean of many is a prediction. A state's shares are as the DFT code divides it among the atoms, and another division would give other shares.", "zero_of_the_shifts": "The blank only adds HfO₂ to HfO₂, which should shift nothing, yet its vacuum step lies 0.26 ± 0.05 V from that of the stack with no layer, for an unknown cause. So the zero of these shifts is unsure by about that much, and those from the blank were mostly more negative than the measured ones. This layer's mean shift is negative from the blank and positive from the stack with no layer, so the calculation doesn't show which way it moves a threshold.", "threshold_shift_of_all_cells_V": {"mean": -0.155, "standard_error": 0.073, "cells": 118, "mean_from_the_stack_with_no_layer": 0.145}, "r2SCAN": {"vacuum_step_hafnia_less_silica_eV": -0.792, "slab_gap_eV": 2.872, "highest_filled_state_shares": {"O": 0.94, "Si": 0.0, "Hf": 0.05, "Ta": 0.0, "Sn": 0.0}, "lowest_empty_state_shares": {"O": 0.49, "Si": 0.04, "Hf": 0.0, "Ta": 0.19, "Sn": 0.28}, "threshold_shift_V": -0.669, "largest_force_left_eV_per_angstrom": 0.089, "dopants": {"Sn": {"effective_coordination_number": 4.64, "oxygen_bond_angstrom": 2.004, "share_of_its_oxygens_on_Si": 0.4, "share_of_its_oxygens_on_Hf": 0.3}, "Ta": {"effective_coordination_number": 4.34, "oxygen_bond_angstrom": 1.885, "share_of_its_oxygens_on_Si": 0.5, "share_of_its_oxygens_on_Hf": 0.25}}, "Si_O_Si_bridges": 37, "oxygens_on_one_Si": 23, "O_O_bonds": 0}, "structure_from_the_learned_potentials": {"cell_angstrom": [10.5, 10.5, 30.0], "elements": "O Si O O O O O O O O O O O Si Si Si O O Si Si O O O O Si Si O Si Si O Si O Si O O O O Si O Si Si O O O Si O O O O O Si O O O O O O O Si O Si O Si O O Si Si Si Si O O O Hf O O Hf Hf O O O O O O O O O O O O Hf O O O Hf O Hf O O O O O O Hf O Hf O O Hf Hf Hf O O Hf O O O Hf Hf O O O O Hf O Hf Hf O Hf O Hf O Hf O O Hf Hf O O O Hf O O O Hf O O O Ta Ta O O O O O O O Sn O O Sn O O Ta Ta Ta O O Ta O O O", "tags": "011001110001000011001101111100011001001110000010100101100001111000110011111211222221112122211112112122211122112122221122112121221122211222111212111111111111111111111111111", "positions_angstrom": [[9.02, 7.674, 6.228], [10.323, 9.893, 16.308], [2.824, 7.538, 11.174], [6.569, 7.898, 8.838], [5.704, 0.952, 7.88], [3.936, 8.171, 13.54], [6.58, 4.257, 11.327], [2.667, 1.666, 9.962], [7.184, 9.766, 6.29], [5.627, 4.313, 5.662], [6.888, 3.154, 7.547], [4.198, 0.584, 14.793], [9.786, 10.264, 6.188], [10.114, 6.482, 6.566], [3.222, 9.884, 6.508], [6.782, 3.162, 5.918], [8.303, 8.076, 10.702], [9.992, 9.35, 12.224], [4.653, 4.762, 6.928], [9.652, 3.538, 6.202], [5.413, 6.222, 10.426], [0.354, 7.512, 10.402], [3.261, 10.345, 8.06], [5.894, 2.217, 9.93], [5.122, 4.926, 11.361], [1.848, 7.877, 9.892], [1.856, 9.512, 9.912], [9.7, 7.92, 11.477], [9.175, 4.836, 8.824], [6.327, 1.685, 5.428], [5.993, 0.391, 6.356], [7.132, 10.325, 10.046], [4.714, 8.106, 14.942], [0.166, 2.249, 6.061], [3.303, 5.57, 6.503], [9.748, 3.926, 12.747], [5.41, 5.811, 7.894], [2.508, 6.942, 6.92], [5.578, 0.526, 11.978], [3.216, 2.284, 19.771], [7.664, 8.911, 9.485], [2.224, 7.022, 8.513], [3.272, 8.268, 6.428], [9.987, 6.098, 8.158], [8.67, 9.215, 6.718], [1.891, 0.118, 5.887], [4.646, 5.098, 12.893], [4.352, 3.371, 7.764], [1.5, 7.185, 13.452], [10.084, 5.055, 5.756], [0.534, 0.724, 6.59], [9.654, 4.04, 10.204], [1.067, 7.062, 6.209], [0.092, 1.611, 11.671], [3.989, 4.004, 10.591], [8.748, 9.251, 8.34], [8.274, 3.358, 5.347], [9.363, 3.619, 7.786], [5.638, 2.512, 8.353], [2.157, 9.73, 12.61], [6.669, 1.117, 10.865], [3.786, 5.858, 17.481], [10.467, 3.224, 11.384], [4.597, 10.316, 5.788], [0.81, 0.624, 8.22], [6.348, 6.304, 9.093], [2.866, 2.928, 10.989], [2.598, 8.114, 12.679], [2.168, 0.381, 9.11], [7.698, 5.417, 9.088], [0.421, 9.938, 14.762], [1.49, 3.75, 11.184], [0.194, 7.851, 19.124], [6.878, 8.24, 17.401], [8.977, 9.083, 19.148], [2.0, 0.797, 24.221], [2.227, 9.964, 20.547], [0.264, 3.654, 21.064], [3.749, 7.196, 24.652], [3.748, 10.003, 24.593], [7.247, 10.005, 24.601], [7.25, 1.946, 24.651], [3.749, 4.754, 24.598], [7.008, 0.82, 20.172], [7.305, 3.743, 21.071], [0.121, 6.227, 20.558], [8.989, 4.8, 22.645], [3.521, 3.469, 20.938], [8.998, 7.522, 22.837], [8.998, 0.8, 24.223], [5.498, 10.048, 22.639], [1.237, 6.12, 18.322], [1.53, 4.436, 14.083], [7.515, 7.658, 19.264], [4.209, 2.137, 18.38], [1.999, 6.048, 24.225], [3.29, 2.256, 12.427], [3.855, 1.005, 20.744], [8.988, 10.049, 22.639], [6.054, 0.572, 16.716], [7.247, 4.756, 24.606], [5.498, 4.8, 22.644], [5.5, 0.799, 24.225], [10.457, 0.786, 17.103], [5.699, 5.326, 20.607], [5.679, 4.285, 19.063], [3.749, 1.944, 24.651], [0.25, 3.385, 23.125], [0.41, 2.187, 18.422], [1.792, 4.964, 20.439], [1.997, 4.796, 22.643], [7.121, 8.87, 20.948], [3.751, 8.634, 23.122], [2.0, 2.269, 22.833], [5.499, 7.521, 22.84], [1.996, 10.045, 22.638], [3.739, 7.35, 18.723], [9.024, 4.658, 20.526], [0.247, 10.004, 24.591], [0.25, 7.196, 24.651], [2.468, 1.498, 16.539], [0.35, 9.119, 20.906], [0.25, 8.633, 23.121], [9.805, 1.387, 19.813], [7.249, 3.39, 23.128], [8.737, 10.483, 20.564], [7.25, 7.198, 24.653], [3.75, 3.385, 23.125], [9.051, 6.574, 18.35], [5.414, 10.234, 20.491], [0.251, 1.945, 24.65], [8.998, 6.05, 24.228], [5.501, 2.272, 22.839], [7.596, 6.16, 20.589], [10.272, 5.338, 17.334], [5.5, 6.049, 24.229], [8.999, 2.273, 22.837], [0.248, 4.754, 24.596], [5.581, 7.132, 19.444], [4.074, 0.318, 17.001], [3.491, 6.078, 20.294], [1.999, 7.519, 22.836], [1.937, 1.155, 19.422], [7.249, 8.638, 23.125], [2.095, 8.573, 19.062], [6.151, 8.881, 14.641], [5.994, 2.772, 13.787], [6.974, 9.559, 16.18], [4.731, 1.486, 13.334], [0.224, 8.596, 17.132], [8.729, 9.898, 15.836], [3.818, 8.842, 21.059], [7.31, 4.96, 14.051], [0.662, 3.549, 16.565], [1.189, 1.759, 14.054], [5.134, 6.563, 15.193], [7.716, 3.565, 12.701], [2.122, 3.49, 18.983], [6.072, 4.119, 16.322], [4.507, 4.015, 17.537], [3.73, 3.673, 15.459], [4.062, 8.809, 16.257], [0.615, 0.188, 13.039], [5.539, 4.814, 14.669], [1.934, 2.887, 15.347], [9.564, 6.665, 12.485], [7.843, 1.807, 11.749], [0.269, 5.745, 13.714], [10.035, 5.922, 15.362], [9.65, 3.913, 18.634], [4.493, 9.753, 18.695]]}, "structure_after_r2SCAN": {"cell_angstrom": [10.5, 10.5, 30.0], "elements": "O Si O O O O O O O O O O O Si Si Si O O Si Si O O O O Si Si O Si Si O Si O Si O O O O Si O Si Si O O O Si O O O O O Si O O O O O O O Si O Si O Si O O Si Si Si Si O O O Hf O O Hf Hf O O O O O O O O O O O O Hf O O O Hf O Hf O O O O O O Hf O Hf O O Hf Hf Hf O O Hf O O O Hf Hf O O O O Hf O Hf Hf O Hf O Hf O Hf O O Hf Hf O O O Hf O O O Hf O O O Ta Ta O O O O O O O Sn O O Sn O O Ta Ta Ta O O Ta O O O", "tags": "011001110001000011001101111100011001001110000010100101100001111000110011111211222221112122211112112122211122112122221122112121221122211222111212111111111111111111111111111", "positions_angstrom": [[9.02, 7.674, 6.228], [10.294, 9.979, 16.256], [2.816, 7.54, 11.168], [6.569, 7.898, 8.838], [5.704, 0.952, 7.88], [3.95, 8.149, 13.513], [6.56, 4.252, 11.282], [2.669, 1.682, 9.938], [7.184, 9.766, 6.29], [5.627, 4.313, 5.662], [6.888, 3.154, 7.547], [4.171, 0.617, 14.748], [9.786, 10.264, 6.188], [10.114, 6.482, 6.566], [3.222, 9.884, 6.508], [6.782, 3.162, 5.918], [8.295, 8.088, 10.698], [10.026, 9.328, 12.191], [4.653, 4.762, 6.928], [9.652, 3.538, 6.202], [5.419, 6.248, 10.43], [0.346, 7.518, 10.36], [3.261, 10.345, 8.06], [5.868, 2.208, 9.928], [5.108, 4.943, 11.342], [1.849, 7.879, 9.886], [1.861, 9.513, 9.908], [9.701, 7.912, 11.447], [9.175, 4.836, 8.824], [6.327, 1.685, 5.428], [5.993, 0.391, 6.356], [7.117, 10.328, 10.022], [4.764, 8.145, 14.894], [0.166, 2.249, 6.061], [3.303, 5.57, 6.503], [9.725, 3.898, 12.729], [5.41, 5.811, 7.894], [2.508, 6.942, 6.92], [5.59, 0.529, 11.978], [3.218, 2.349, 19.708], [7.658, 8.914, 9.48], [2.224, 7.022, 8.513], [3.272, 8.268, 6.428], [9.987, 6.098, 8.158], [8.67, 9.215, 6.718], [1.891, 0.118, 5.887], [4.644, 5.099, 12.875], [4.352, 3.371, 7.764], [1.478, 7.248, 13.43], [10.084, 5.055, 5.756], [0.534, 0.724, 6.59], [9.639, 4.045, 10.2], [1.067, 7.062, 6.209], [0.095, 1.607, 11.623], [3.97, 4.049, 10.545], [8.748, 9.251, 8.34], [8.274, 3.358, 5.347], [9.363, 3.619, 7.786], [5.638, 2.512, 8.353], [2.196, 9.756, 12.593], [6.662, 1.11, 10.854], [3.788, 5.933, 17.407], [10.459, 3.22, 11.369], [4.597, 10.316, 5.788], [0.81, 0.624, 8.22], [6.348, 6.304, 9.093], [2.863, 2.956, 10.956], [2.606, 8.139, 12.668], [2.168, 0.381, 9.11], [7.698, 5.417, 9.088], [0.417, 9.977, 14.719], [1.474, 3.755, 11.149], [0.178, 7.93, 19.064], [6.852, 8.321, 17.33], [8.956, 9.14, 19.077], [1.983, 0.871, 24.148], [2.211, 10.037, 20.483], [0.259, 3.71, 20.976], [3.732, 7.269, 24.579], [3.732, 10.076, 24.52], [7.231, 10.078, 24.528], [7.234, 2.02, 24.578], [3.733, 4.827, 24.525], [6.996, 0.88, 20.09], [7.289, 3.81, 20.989], [0.109, 6.292, 20.488], [8.972, 4.874, 22.572], [3.511, 3.535, 20.866], [8.981, 7.595, 22.764], [8.982, 0.873, 24.15], [5.481, 10.122, 22.566], [1.236, 6.189, 18.252], [1.52, 4.469, 14.002], [7.495, 7.715, 19.182], [4.207, 2.186, 18.316], [1.983, 6.121, 24.152], [3.315, 2.308, 12.389], [3.854, 1.072, 20.675], [8.971, 10.122, 22.566], [6.038, 0.65, 16.654], [7.23, 4.829, 24.533], [5.481, 4.873, 22.571], [5.484, 0.872, 24.152], [10.463, 0.877, 17.027], [5.683, 5.386, 20.537], [5.644, 4.344, 18.994], [3.732, 2.017, 24.578], [0.233, 3.458, 23.052], [0.402, 2.266, 18.371], [1.774, 5.031, 20.38], [1.98, 4.869, 22.57], [7.102, 8.932, 20.867], [3.734, 8.707, 23.049], [1.983, 2.343, 22.76], [5.483, 7.594, 22.766], [1.98, 10.118, 22.565], [3.724, 7.416, 18.678], [8.999, 4.718, 20.459], [0.23, 10.077, 24.518], [0.233, 7.269, 24.578], [2.463, 1.555, 16.488], [0.327, 9.192, 20.83], [0.233, 8.706, 23.048], [9.793, 1.422, 19.723], [7.232, 3.463, 23.055], [8.717, 10.536, 20.494], [7.234, 7.271, 24.58], [3.733, 3.458, 23.052], [9.042, 6.64, 18.271], [5.409, 10.302, 20.438], [0.234, 2.018, 24.577], [8.981, 6.124, 24.155], [5.485, 2.345, 22.766], [7.586, 6.222, 20.498], [10.272, 5.407, 17.283], [5.484, 6.122, 24.156], [8.983, 2.346, 22.764], [0.231, 4.828, 24.523], [5.565, 7.187, 19.373], [4.075, 0.373, 16.963], [3.478, 6.14, 20.228], [1.982, 7.592, 22.762], [1.918, 1.249, 19.386], [7.232, 8.712, 23.052], [2.077, 8.648, 18.996], [6.172, 8.946, 14.558], [6.031, 2.77, 13.772], [6.961, 9.641, 16.115], [4.736, 1.514, 13.308], [0.196, 8.677, 17.07], [8.708, 10.027, 15.764], [3.798, 8.913, 20.98], [7.333, 4.969, 14.002], [0.662, 3.616, 16.494], [1.214, 1.779, 13.993], [5.212, 6.61, 15.156], [7.702, 3.568, 12.652], [2.149, 3.575, 18.892], [6.047, 4.133, 16.285], [4.458, 4.08, 17.487], [3.726, 3.718, 15.388], [4.117, 8.852, 16.204], [0.628, 0.191, 12.998], [5.568, 4.854, 14.64], [1.928, 2.931, 15.29], [9.559, 6.624, 12.41], [7.854, 1.82, 11.698], [0.27, 5.788, 13.681], [10.018, 5.988, 15.31], [9.649, 3.982, 18.566], [4.473, 9.809, 18.636]]}, "run_times": ["melt and quench of 2 cells with the learned potential PET-MAD, 64 runs (171 atoms): 2,475 to 5,397 s each on 4 vCPUs (AMD EPYC, Intel Xeon).", "r²SCAN relaxation, 128 runs (171 atoms): 139 to 2,448 s each on 16 vCPUs (AMD EPYC, Intel Xeon).", "HSE06 single point, 4 runs (171 atoms): 484 to 1,053 s each on 16 vCPUs (AMD EPYC, Intel Xeon)."]}